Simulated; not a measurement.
{"property": "how strain changes a hop's barrier", "host": "rock-salt MgO", "formula": "MgO", "defect": "Cl on a site of O paired with a vacancy of O", "symbol": "Cl_O–v_O", "method": "Plane-wave PAW DFT, in a supercell of 160 sites with one k-point away from Γ, Gaussian smearing of 0.01 eV and no symmetry, at 0 K and without vibrations, dispersion or spin–orbit coupling. The starts are the lowest form and the highest saddle of the lowest path for long-range travel that a search with elastic bands had found in r²SCAN, without strain and with an older build. That path keeps the vacancy within 4.3 Å of the guest. r²SCAN relaxed the atoms to 0.005 eV/Å without strain, and to 0.01 at each strain of the series. The saddle, to twice those forces, came from a minimum-mode search that tested its curvature and order once but not its ends, and was mostly followed by relaxations across that mode and our own Newton steps along it. HSE06, PBEsol and DD-r²SCAN each moved the atoms again, without strain. Each method has its own lattice and elastic constants, and its cutoff's middle is 570 eV in r²SCAN, 510 eV in HSE06, 510 eV in PBEsol and 570 eV in DD-r²SCAN. DD-r²SCAN is a dielectric-dependent global hybrid on r²SCAN, whose 33.3% of exact exchange is the inverse of r²SCAN's optical permittivity. Each relaxed cell was searched for lower electronic states. A strained one starts from the unstrained structure and magnetic order, so another form may come lower under strain. Dipoles come from the stress less the perfect supercell's, averaged over the defect's own symmetry. Charged formation energies have Kumagai and Oba's correction, with r²SCAN's static permittivity and its slope in the strain. Their dipoles take the band edge's own slope, in place of the program's estimated offset. A barrier is a plain difference of energies.", "known_error": "This kind missed its check against measurements. The main methods missed five measured migration volumes, all small, by 93% of their mean size on average. Only one was in a host with a gap, germanium, where r²SCAN has the right sign but over twice the size. No saddle's anisotropy was checked. A migration volume can depend on the supercell's size, mostly in oxides and Ge. In r²SCAN a larger supercell changed 13 of 77 migration volumes by over 10% and 0.5 Å³, with a median of 19% among those. Ten of them were among the 32 in oxides, and two among the five in Ge.", "definitions": "Strain and stress are positive in tension. The conventional cell's a lies along x and its b in the plane of x and y, and tensors are listed as xx, yy, zz, yz, xz and xy. The elastic dipole is minus the formation energy's slope in the strain, with the atoms' chemical potentials fixed. The relaxation volume is that energy's slope in the pressure, where 1 Å³ is 6.24 meV/GPa. It's the crystal's change of volume at a fixed number of sites. An atom's listed neighbours are only its nearest, and may leave out bonds that are over about a tenth longer. So these volumes and the series leave out the new site that a vacancy's atom may take elsewhere, which its formation volume and enthalpy would include. A charged defect's values depend on where its electrons go, and have the Fermi level tied to the valence band's top unless they name the conduction band. Where a strain splits either edge, dipoles and slopes take its mean. The barrier is the saddle's energy over the lowest form's, which needn't lie beside it, and leaves out the defect's formation. The migration dipole is the saddle's less the mean over the lowest form's orientations, and a positive migration volume means that pressure raises the barrier. Under biaxial strain the crystal is a film on the named plane with a free face, and under uniaxial stress a bar along the named direction with free sides, both by linear elasticity. Slopes are for the printed orientation under each equivalent plane or direction. The series takes at each sign the one that lowers the energy most, as if the defect could turn, and does so for the form and the saddle separately, so it gives the easiest copy of this hop, which needn't be enough for long-range travel. The barrier's slopes hold only while a strain splits the lowest form's orientations by less than kT.", "notes": ["Another saddle on the path lay within 0.15 eV of this one, and could become the highest under strain.", "Another form lay within 0.15 eV of the lowest, and could fall below it under strain.", "This charge needn't be the stable one at a given Fermi level.", "In r²SCAN the program doubted the state or energy of the saddle (replaced_spins).", "PBEsol has no value for the saddle, since its spin was shared out differently.", "In r²SCAN the search for lower electronic states lowered the saddle by 0.19 eV, and the values are for that lower state."], "host_crystal": {"space_group": "Fm-3m", "a_b_c_Å": {"r²SCAN": [4.204, 4.204, 4.204], "HSE06": [4.202, 4.202, 4.202], "PBEsol": [4.215, 4.215, 4.215], "DD-r²SCAN": [4.166, 4.166, 4.166]}, "volume_per_atom_Å3": {"r²SCAN": 9.29, "HSE06": 9.27, "PBEsol": 9.36, "DD-r²SCAN": 9.04}, "bulk_modulus_GPa": {"r²SCAN": 167, "HSE06": 167, "PBEsol": 157, "DD-r²SCAN": 181}, "elastic_constants_in_r²SCAN_GPa": {"C11": 310, "C12": 95, "C44": 157}, "band_gap_eV": {"r²SCAN": 5.69, "HSE06": 6.55, "PBEsol": 4.62, "DD-r²SCAN": 8.94}, "gap_under_pressure_meV_per_GPa": {"r²SCAN": 61.2, "HSE06": 64.5, "PBEsol": 61.0, "DD-r²SCAN": 64.7}}, "lowest_form": {"charge": 1, "net_spin_μB": 0, "structure_in_r²SCAN": {"point_group_within_0.1_Å": "4mm", "in_words": "One Cl has 6 Mg at 2.32 to 2.36 Å, and lies on a site of O, which in the perfect crystal has 6 neighbours at a mean 2.10 Å. A site of O, which in the perfect crystal has 6 neighbours at a mean 2.10 Å, is empty, with 1 Mg at 1.81 Å and 5 Mg at 2.11 to 2.16 Å from its middle.", "nearest_atoms_Å": ["Cl 0.00 0.00 -2.08", "Mg 0.00 0.00 0.28", "Mg -0.01 0.00 4.19", "Mg 2.15 0.00 2.11", "Mg 0.00 -2.16 2.11", "Mg -2.16 0.00 2.11", "Mg 0.00 2.16 2.11", "Mg -2.32 0.00 -2.12", "Mg 0.00 2.32 -2.12", "Mg 0.00 -2.32 -2.12", "Mg 2.32 0.00 -2.11", "Mg 0.00 0.00 -4.42"]}, "Bader_charges_and_volumes_in_r²SCAN": "Cl -0.96 e and 18.6 Å³; the perfect host's Mg +1.74 e and 4.4 Å³; the perfect host's O -1.74 e and 14.1 Å³", "elastic_dipole_eV": {"r²SCAN": [17.4, 17.4, 14.2, 0.0, 0.0, 0.0], "HSE06": [17.1, 17.1, 14.0, 0.0, 0.0, 0.0], "PBEsol": [16.4, 16.4, 13.4, 0.0, 0.0, 0.0], "DD-r²SCAN": [18.2, 18.2, 14.8, 0.0, 0.0, 0.0]}, "relaxation_volume_Å3": {"r²SCAN": 15.7, "HSE06": 15.4, "PBEsol": 15.7, "DD-r²SCAN": 15.1}, "relaxation_volume_with_the_Fermi_level_at_the_conduction_band_Å3": {"r²SCAN": 25.5, "HSE06": 25.8, "PBEsol": 25.5, "DD-r²SCAN": 25.5}}, "saddle": {"charge": 1, "net_spin_μB": 0, "structure_in_r²SCAN": {"point_group_within_0.1_Å": "m", "in_words": "One Cl has 6 Mg at 2.32 to 2.39 Å and 1 O at 2.77 Å, and lies on a site of O, which in the perfect crystal has 6 neighbours at a mean 2.10 Å. One O lies between the sites, with 2 Mg at 1.81 to 1.82 Å and 2 Mg at 2.22 to 2.23 Å. A site of O, which in the perfect crystal has 6 neighbours at a mean 2.10 Å, is empty, with 6 Mg at 2.04 to 2.39 Å from its middle. A second has the same distances. The host's other largest moves are Mg by 0.46 Å. The largest moments, in μB, are 0.14 on Mg, -0.14 on Mg, -0.13 on Mg and 0.13 on Mg.", "nearest_atoms_Å": ["O -0.74 -0.24 0.24", "Cl 1.63 0.78 -0.78", "Mg -0.73 1.04 -1.04", "Mg -0.43 -1.51 1.51", "Mg -2.48 -1.26 -0.70", "Mg -2.48 0.69 1.25", "Mg 1.66 0.75 1.54", "Mg 1.66 -1.54 -0.75", "Mg -0.44 -1.35 -2.96", "Mg -0.44 2.96 1.34", "Mg -0.46 0.80 3.52", "Mg -0.46 -3.53 -0.80", "Mg 1.67 3.11 -0.78", "Mg 1.67 0.78 -3.10", "Mg 3.96 0.78 -0.78"]}, "Bader_charges_and_volumes_in_r²SCAN": "Cl -0.97 e and 18.7 Å³; O -1.81 e and 15.9 Å³", "elastic_dipole_eV": {"r²SCAN": [22.8, 29.9, 29.9, -4.9, 1.4, -1.4], "HSE06": [23.0, 29.7, 29.7, -4.8, 1.4, -1.4], "DD-r²SCAN": [24.0, 31.5, 31.5, -4.8, 1.5, -1.5]}, "relaxation_volume_Å3": {"r²SCAN": 26.5, "HSE06": 26.4, "DD-r²SCAN": 25.7}, "relaxation_volume_with_the_Fermi_level_at_the_conduction_band_Å3": {"r²SCAN": 36.3, "HSE06": 36.8, "DD-r²SCAN": 36.1}}, "hop": {"largest_moves_between_its_ends": "O by (0.0, -2.1, -2.1) Å", "barrier_eV": {"r²SCAN": 4.6, "HSE06": 4.67, "DD-r²SCAN": 4.97}, "migration_dipole_eV": {"r²SCAN": [6.5, 13.6, 13.6, -4.9, 1.4, -1.4], "HSE06": [7.0, 13.7, 13.7, -4.8, 1.4, -1.4], "DD-r²SCAN": [7.0, 14.5, 14.5, -4.8, 1.5, -1.5]}, "migration_volume_Å3": {"r²SCAN": 10.8, "HSE06": 11.0, "DD-r²SCAN": 10.6}, "slopes_of_the_barrier": {"meV_per_%_of_biaxial_strain": {"(0 0 1), (0 1 0)": {"r²SCAN": -118, "HSE06": -119, "DD-r²SCAN": -128}, "(1 0 0)": {"r²SCAN": -233, "HSE06": -229, "DD-r²SCAN": -247}}, "meV_per_%_of_strain_under_uniaxial_stress": {"[1 1 0], [1 0 -1]": {"r²SCAN": -41, "HSE06": -42, "DD-r²SCAN": -44}, "[1 -1 0], [1 0 1]": {"r²SCAN": -71, "HSE06": -72, "DD-r²SCAN": -76}, "[0 1 1]": {"r²SCAN": -59, "HSE06": -59, "DD-r²SCAN": -65}, "[0 1 -1]": {"r²SCAN": -162, "HSE06": -160, "DD-r²SCAN": -167}}}, "classical_rates_with_an_assumed_prefactor_of_1e13_per_s": {"at_400_°C": {"log10_of_hops_per_s": {"r²SCAN": -21.5, "HSE06": -21.9, "DD-r²SCAN": -24.2}, "factor_at_1_GPa_of_pressure": {"r²SCAN": 0.31, "HSE06": 0.31, "DD-r²SCAN": 0.32}, "range_of_the_methods_in_decades": 2.7}}}, "agreement_of_the_methods": "Each of the defect's volumes and slopes has 3 to 4 methods. Of the 11 that aren't close to zero, they agree on every sign, and their range is a median 4% of the largest size.", "series_in_r²SCAN": {"hydrostatic_pressure": {"volume_change_%": [-1.5, 0.0, 1.5], "pressure_GPa": [2.58, 0.0, -2.42], "lowest_form": {"mean_distance_from_Cl_to_its_6_nearest_Mg_Å": [2.317, 2.329, 2.342], "mean_distance_from_an_empty_site_of_O_to_its_neighbours_Å": [2.078, 2.092, 2.106]}, "saddle": {"mean_distance_from_Cl_to_its_6_nearest_Mg_Å": [2.322, 2.336, 2.351], "mean_distance_from_an_empty_site_of_O_to_its_neighbours_less_any_that_has_left_its_site_Å": [2.189, 2.203, 2.218]}, "barrier_eV": [4.772, 4.603, 4.434]}, "biaxial_strain_on_(0 0 1)_unless_another_is_named": {"strain_%": [-2.0, -1.0, 0.0, 1.0, 2.0], "stress_GPa": [-7.88, -3.7, 0.0, 3.26, 6.12], "volume_change_per_unit_strain": 1.39, "lowest_form": {"plane": ["(0 1 0)", "(0 1 0)", null, "(0 0 1)", "(0 0 1)"], "mean_distance_from_Cl_to_its_6_nearest_Mg_Å": [2.308, 2.319, 2.329, 2.343, 2.357], "mean_distance_from_an_empty_site_of_O_to_its_neighbours_Å": [2.067, 2.079, 2.092, 2.106, 2.121]}, "saddle": {"plane": ["(0 0 1)", "(0 0 1)", null, "(1 0 0)", "(1 0 0)"], "mean_distance_from_Cl_to_its_6_nearest_Mg_Å": [2.308, 2.322, 2.336, 2.347, 2.359], "mean_distance_from_an_empty_site_of_O_to_its_neighbours_less_any_that_has_left_its_site_Å": [2.175, 2.189, 2.203, 2.215, 2.227]}, "barrier_eV": [4.839, 4.73, 4.603, 4.41, 4.228]}, "uniaxial_stress_along_[1 1 0]_unless_another_is_named": {"strain_%": [-1.0, 0.0, 1.0], "stress_GPa": [-3.4, 0.0, 3.19], "volume_change_per_unit_strain": 0.66, "lowest_form": {"direction": ["[1 0 -1]", null, "[1 1 0]"], "mean_distance_from_Cl_to_its_6_nearest_Mg_Å": [2.324, 2.329, 2.336], "mean_distance_from_an_empty_site_of_O_to_its_neighbours_Å": [2.086, 2.092, 2.099]}, "saddle": {"direction": ["[1 1 0]", null, "[0 1 -1]"], "mean_distance_from_Cl_to_its_6_nearest_Mg_Å": [2.33, 2.336, 2.342], "mean_distance_from_an_empty_site_of_O_to_its_neighbours_less_any_that_has_left_its_site_Å": [2.197, 2.203, 2.209]}, "barrier_eV": [4.65, 4.603, 4.458]}}, "run_times": ["r²SCAN relaxation and search for lower states of the perfect supercell, in the DFT code (160 atoms): 104 s on 8 vCPUs (AMD EPYC).", "r²SCAN relaxation and search for lower states, in the DFT code (159 atoms): 212 s on 8 vCPUs (AMD EPYC).", "r²SCAN relaxations and searches for lower states under strain of the perfect supercell, in the DFT code, 7 runs (160 atoms): 143 to 324 s each on 8 vCPUs (AMD EPYC).", "r²SCAN relaxations and searches for lower states under strain, in the DFT code (159 atoms): 2,409 s on 8 vCPUs (Intel Xeon).", "r²SCAN saddle search and search for lower states, in the DFT code (159 atoms): 2,098 s on 8 vCPUs (AMD EPYC).", "r²SCAN saddle searches and searches for lower states under strain, in the DFT code (159 atoms): 1,842 s on 8 vCPUs (AMD EPYC).", "HSE06 relaxation and search for lower states of the perfect supercell, in the DFT code (160 atoms): 27 s on one H100.", "HSE06 relaxation and search for lower states, in the DFT code (159 atoms): 26 s on one H100.", "HSE06 saddle search and search for lower states, in the DFT code (159 atoms): 56 s on one H100.", "PBEsol relaxation and search for lower states of the perfect supercell, in the DFT code (160 atoms): 60 s on 8 vCPUs (AMD EPYC).", "PBEsol relaxation and search for lower states, in the DFT code (159 atoms): 134 s on 8 vCPUs (Intel Xeon).", "PBEsol saddle search and search for lower states, in the DFT code (159 atoms): 313 s on 8 vCPUs (AMD EPYC).", "DD-r²SCAN relaxation and search for lower states of the perfect supercell, in the DFT code (160 atoms): 33 s on one H200.", "DD-r²SCAN relaxation and search for lower states, in the DFT code (159 atoms): 36 s on one H100.", "DD-r²SCAN saddle search and search for lower states, in the DFT code (159 atoms): 51 s on one H100."]}